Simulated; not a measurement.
{"formula": "WO3", "space_group": "Pbcm", "property": "large polarons", "method": {"name": "r²SCAN, by Fröhlich's model and Feynman's solution of it, from the band masses, the Born charges and the vibrations at Γ", "program": "dft", "known_error": "In our tests on six simple semiconductors and halides, the electrons' coupling lay within 20% of the value that follows from measurements in five (listed by Devreese, arXiv:cond-mat/0004497) and was half of it in CuCl (whose measured phonon we took from memory), and holes, edges of d or f bands and compounds of Pb, Bi or Po weren't tested."}, "notes": ["Spin–orbit coupling is left out. Where an edge is made of the levels of W, other than s levels, it can change that carrier's mass severalfold, and the other values change with the mass.", "Masses are in electron masses, at the polar phonons' energy from each band edge, and α is the Fröhlich coupling. The model leaves out short-range forces, which can trap a carrier whatever its α.", "Here k is in the reciprocal vectors of the cell that is given.", "The remaining notes are on the crystal's structure and ground state.", "The gap in r²SCAN is typically 20 to 30% too narrow, by our tests."], "caution": "Some of these results are doubtful; see the notes after them.", "structure": {"cell": {"a": 3.907, "b": 7.673, "c": 7.45}, "sites": [["W", "4d", 0.0608, 0.0298, 0.25], ["O", "4a", 0, 0, 0], ["O", "4d", 0.0076, 0.2598, 0.25], ["O", "4d", 0.4906, 0.5132, 0.25]], "relaxed_in": "r²SCAN", "starting_structure": "a calculated one from the Materials Project"}, "values": {"electron_frohlich_coupling": null, "electron_polaron_binding_meV": null, "electron_polaron_mass_m_e": null, "hole_frohlich_coupling": null, "hole_polaron_binding_meV": null, "hole_polaron_mass_m_e": null, "mean_longitudinal_polar_phonon_meV": null}, "ground_state": {"method": "r²SCAN", "program": "dft", "energy_above_hull_meV_per_atom": 0, "magnetic_order": "none"}, "notes_on_the_results": {"notes": ["A vibration at Γ is imaginary, at 56i cm⁻¹, so the crystal would distort. That vibration's kinetic energy is 100% O.", "ε∞ is 5.16. What follows is for the undistorted crystal, and leaves out any vibration that stays imaginary with the long wave's own field. By the others, 1/ε∞ − 1/ε₀, as a mean over directions, is 0.175. The longitudinal polar modes that screen most lie between 27 and 123 meV. One mean stands for them only roughly. Of all this, only ε∞ counts as a value.", "Electrons, at Γ: the conductivity mass is 0.40, and α uses ⟨√m⟩² = 0.49. Summed over the polar modes, α is 1.78, and with a mean phonon of 72 meV the length √(ħ/2mω) is 10.5 Å. The polaron is bound by 130 meV, and its mass is 0.62. With the band's anisotropy, the coupling is taken to add to the polaron's mass as α = 2.27 would in a round band. By direction and band, the masses run from about 0.22 to 2.3 or more, so one mass stands for them only roughly. At 0.80 Å⁻¹ from this edge the band is still within 0.05 eV of it, where even the heaviest fitted mass would put it 1.08 eV away. So these carriers are heavier along that way than the model takes them to be, and their values are rough. None of these numbers for the electrons counts as a value, since the crystal would distort.", "Holes, at the zone-boundary point k = (0.5, 0, 0): the conductivity mass is 1.6, and α uses ⟨√m⟩² = 1.9. Summed over the polar modes, α is 3.55, and with a mean phonon of 72 meV the length √(ħ/2mω) is 5.2 Å. The polaron is bound by 270 meV, and its mass is 5.0. With the band's anisotropy, the coupling is taken to add to the polaron's mass as α = 4.53 would in a round band. By direction and band, the masses run from about 0.87 to 6.2 or more, so one mass stands for them only roughly. So heavy a carrier, with so short a length, may really be a small polaron, which this model doesn't describe. At 0.81 Å⁻¹ from this edge the band is still within 0.03 eV of it, where even the heaviest fitted mass would put it 0.40 eV away. So these carriers are heavier along that way than the model takes them to be, and their values are rough. None of these numbers for the holes counts as a value, since the crystal would distort."]}, "run_times": {"this_property": ["r²SCAN DFPT Γ-point phonons, permittivity and Born charges with their ground state (16 atoms, 72 k-points, further k-points of its own for the field's response): 86 s on 16 vCPUs (AMD EPYC).", "r²SCAN single point with band energies, 2 runs (16 atoms, 54 k-points, bands at 56 k-points): 7 s each on 16 vCPUs (AMD EPYC).", "Together these used 27 vCPU-minutes."]}}